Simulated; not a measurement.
{"formula": "InGeTaO6", "space_group": "P-31c", "property": "Seebeck coefficient against doping and temperature", "of": {"carriers": "holes"}, "method": {"name": "Boltzmann equation at a constant relaxation time, on r²SCAN's bands with spin–orbit coupling", "program": "The DFT code and BoltzTraP2 26.3.1", "known_error": "In our only tests with gaps over 1 eV in r²SCAN, on three oxides and TiCoSb, whose gaps reach 2.2 eV, it fell short of all 14 measured coefficients, typically by a third. Our checks add no k-points between the lines that a note describes, so a value can occasionally be off by several times what they show, above all where many bands cross near an edge, as in a supercell."}, "notes": ["Each mass is that of one parabolic band with as many holes and the same conductivity or Seebeck coefficient.", "The values without an axis are for grains of all orientations side by side.", "While one sign of carrier conducts, the coefficient depends on how the relaxation time changes with energy, and not on its length. The second set of values has scattering in proportion to the density of states, which in doped crystals missed measurements by more, nearly always falling short, and sometimes had the wrong sign.", "Doping only moves the Fermi level in the static crystal's bands, which is crude at 10²¹ per cm³. Phonon drag and polarons are left out, and whether the crystal can be so doped or so heated isn't calculated.", "The remaining notes are on the crystal's structure and ground state.", "In a wide-gap oxide of Ti, V, Nb, Ta, Mo or W, the gap in r²SCAN is typically 0 to 15% below the measured edge of absorption, by our tests."], "caution": "Some of these results are doubtful; see the notes after them.", "values": {"net_doping_per_cm3": [1e+18, 1e+19, 1e+20, 1e+21], "seebeck_coefficient_microvolt_per_K": {"300 K": [787, 589, 391, 202], "600 K": [859, 660, 462, 265], "900 K": [888, 690, 491, 293]}, "seebeck_coefficient_with_scattering_by_density_of_states_microvolt_per_K": {"300 K": [733, 535, 337, 152], "600 K": [838, 640, 442, 250], "900 K": [885, 686, 488, 292]}, "seebeck_coefficient_by_axis_microvolt_per_K": {"a": {"300 K": [811, 613, 415, 222], "600 K": [870, 672, 473, 275], "900 K": [894, 696, 497, 298]}, "c": {"300 K": [775, 576, 379, 190], "600 K": [851, 653, 455, 258], "900 K": [884, 685, 487, 289]}}, "conductivity_over_relaxation_time_1e18_per_ohm_m_s": {"300 K": [0.0078, 0.078, 0.77, 6.9], "600 K": [0.0053, 0.053, 0.53, 5.1], "900 K": [0.0043, 0.043, 0.43, 4.2]}, "conductivity_over_relaxation_time_by_axis_1e18_per_ohm_m_s": {"a": {"300 K": [0.004, 0.04, 0.4, 3.8], "600 K": [0.0031, 0.031, 0.31, 3.0], "900 K": [0.0027, 0.027, 0.27, 2.6]}, "c": {"300 K": [0.015, 0.15, 1.5, 13], "600 K": [0.0097, 0.097, 0.97, 9.2], "900 K": [0.0077, 0.077, 0.77, 7.5]}}, "fermi_level_below_the_valence_band_top_eV": {"300 K": [-0.18, -0.12, -0.06, 0.0], "600 K": [-0.42, -0.3, -0.18, -0.06], "900 K": [-0.67, -0.49, -0.31, -0.13]}, "conductivity_mass_in_electron_masses": {"300 K": [3.6, 3.6, 3.7, 4.1], "600 K": [5.3, 5.3, 5.3, 5.5], "900 K": [6.5, 6.5, 6.5, 6.7]}, "seebeck_mass_in_electron_masses": {"300 K": [9.7, 9.7, 9.7, 9.8], "600 K": [8.5, 8.5, 8.4, 8.3], "900 K": [7.1, 7.1, 7.1, 6.9]}, "highest_power_factor_over_relaxation_time_1e10_W_per_m_K2_s": {"300 K": 28, "600 K": 36, "900 K": 36}, "doping_at_that_power_factor_per_cm3": {"300 K": 1e+21, "600 K": 1e+21, "900 K": 1e+21}, "seebeck_coefficient_at_that_power_factor_microvolt_per_K": {"300 K": 202, "600 K": 265, "900 K": 293}, "gap_of_these_bands_eV": 3.69}, "structure": {"cell": {"a": 5.074, "c": 9.168}, "sites": [["In", "2b", 0, 0, 0], ["Ge", "2c", "1/3", "2/3", 0.25], ["Ta", "2d", "2/3", "1/3", 0.25], ["O", "12i", 0.0131, 0.3636, 0.1361]], "relaxed_in": "r²SCAN", "starting_structure": "a calculated one from the Alexandria database"}, "ground_state": {"method": "r²SCAN", "program": "dft", "energy_above_hull_meV_per_atom": 75, "magnetic_order": "none"}, "notes_on_the_results": {"notes": ["The bands have a gap of 3.69 eV, against a gap of 3.68 eV without spin–orbit coupling.", "Within 0.3 eV of their top, the valence bands have maxima at a point near k = (0.17, 0.1, 0.02) (one valley), at a point near k = (0.42, −0.2, 0.33) (6 valleys, 0.02 eV lower), at Γ (one valley, 0.06 eV lower), at L (3 valleys, 0.09 eV lower) and further off at other points. Here k is in the reciprocal axes of the conventional cell. Valleys with a barrier of under 15 meV between them count as one. Where two bands cross, the interpolation can make the crossing look like a valley.", "The sums count the calculated bands' states within 1.2 eV of the band edges, with BoltzTraP2's limit on the Fermi function's argument (fd._FD_XMAX) set to 60. For the second set, our script finds the mean squared velocity at each energy in bins of 0.005 meV, on up to eight randomly shifted k-meshes.", "BoltzTraP2 interpolated the bands from 387 k-points that symmetry leaves distinct, and misses further points near the edges by about 1 meV. The crystal's lattice planes lie up to 9.2 Å apart, so each k-point near a band edge was put on a line of 16 across the zone, at right angles to those planes. As a check, the sums were repeated with lines of half as many, and with a Fourier series that is smoother from one line to the next, each time with other random shifts. That changes the given tables of Seebeck coefficients and conductivities by 5% or less, with a coefficient's size taken as at least 86 μV/K and at most 500.", "The highest power factor is sought among the dopings of 10¹⁷ to 10²¹ per cm³ that give the coefficient the carriers' own sign, and leave the Fermi level within 0.5 eV of the gap. At 300, 600 and 900 K it is still rising at one of those limits."]}, "run_times": {"this_property": ["r²SCAN+SOC single point with band energies, 3 runs (18 atoms, 48 k-points): from 14 s (bands at 15 k-points) to 62 s (bands at 91 k-points) on 16 vCPUs (Intel Xeon), summing to 96 s.", "r²SCAN+SOC single point with band energies, 2 runs (18 atoms, 48 k-points, bands at 144 k-points): 48 to 61 s each on 16 vCPUs (Intel Xeon).", "BoltzTraP2, band interpolation and Boltzmann transport, 3 runs (18 atoms, 16 bands): from 38 s to 41 s (both of those: 387 irreducible k-points) on 4 vCPUs (AMD EPYC), summing to 2.0 min.", "BoltzTraP2, band interpolation and search for valleys (18 atoms, 16 bands, 105 irreducible k-points): 1 s on 4 vCPUs (AMD EPYC).", "Together these used 63 vCPU-minutes."]}}